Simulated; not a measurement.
{"formula": "Na2CdRh2O6", "space_group": "C2/m", "property": "magnetocrystalline anisotropy and orbital moments", "method": {"name": "r²SCAN with spin–orbit coupling, by second variation with a local stand-in for r²SCAN's exchange–correlation kernel in the spins' response", "program": "dft", "known_error": "On 20 ferromagnetic metals in our tests, given their measured structures and orders, it had the measured easy direction for 15 and the anisotropy constant within a factor of two for 10, but another order can reverse its sign."}, "notes": ["These values belong to the calculated collinear order, which may well not be the real one, and another order would have others.", "The finest k-mesh has 2,352 points, with 85 empty bands and a smearing of 0.1 eV.", "An element's sites are numbered as they come in the structure.", "The remaining notes are on the crystal's structure and ground state.", "Without a U, r²SCAN can turn an insulating oxide or halide with moments into a metal.", "r²SCAN can give a metal moments that are too large, or that the real one lacks, and can choose the wrong order."], "caution": "The crystal's structure or ground state is in some doubt; see the notes after the results.", "values": {"anisotropy_constant_MJ_per_m3": null}, "structure": {"cell": {"a": 5.321, "b": 9.538, "c": 5.683, "beta": 108.11}, "sites": [["Na", "4g", 0, 0.1626, 0], ["Cd", "2c", 0, 0, 0.5], ["Rh", "4h", 0, 0.3361, 0.5], ["O", "4i", 0.3027, 0, 0.2972], ["O", "8j", 0.2457, 0.1892, 0.6974]], "relaxed_in": "r²SCAN", "starting_structure": "a calculated one from the Alexandria database"}, "ground_state": {"method": "r²SCAN", "program": "dft", "energy_above_hull_meV_per_atom": 71, "magnetic_order": "ferromagnetic", "kind_of_order_is_decided_in_this_method": false}, "notes_on_the_results": {"notes": ["None of the figures below is given as a value, since it is an oxide or a halide that comes out as a metal, which is often false and then spoils the anisotropy.", "Spin–orbit coupling is added to the collinear state by second variation. In r²SCAN the spin moments within atomic spheres are Rh 0.49, O1 0.13, O2 0.11 μB. The net spin moment gives μ₀M = 0.17 T.", "The easiest direction comes out as [0.21 0 1]. Spins along b cost 1.36 meV per magnetic atom more, and along [1 0 0.11], the hardest, 2.12. The barrier between the first two is K = 3.19 MJ/m³, to within about 0.09 from the k-points and their smearing.", "Orbital moments within atomic spheres, in second variation, with the spins along [0.21 0 1] and then along b, and positive where parallel to the atom's spin: Rh 0.093 and 0.098; O1 0.006 and 0.017; O2 0.006 and 0.006 μB.", "The remaining notes are on the crystal's structure and ground state.", "The magnetic order is undecided, since the lowest states are too close to rank with confidence.", "The ground state leaves out spin–orbit coupling, which is strong on Rh, and can change or remove the moments, and with them the order and any gap."]}, "run_times": {"this_property": ["r²SCAN single point with force-theorem magnetic anisotropy, 2 runs (11 atoms, 294 k-points, spin-polarised): 60 s and 2.4 min (2,352-point k-mesh for the non-self-consistent bands) on 16 vCPUs (Intel Xeon).", "pymatgen, Ewald sums of magnetic dipoles: 1 s on 4 vCPUs (AMD EPYC).", "Together these used 55 vCPU-minutes."]}}